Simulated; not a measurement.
{"formula": "Sb2O2Se", "space_group": "I4/mmm", "property": "electric field gradients and quadrupole couplings", "method": {"name": "r²SCAN", "program": "dft", "known_error": "In our tests on 74 crystals, 83 quadrupole couplings of various elements lay typically 10% from the measured ones, and within 25% four times in five, though small ones can be far off."}, "notes": ["The gradients are for atoms at rest. Vzz is the tensor's principal value of largest size. A coupling is the size of eQVzz/h, for the isotope's tabulated quadrupole moment Q (Stone, IAEA, INDC(NDS)-0833, 2021).", "Spin–orbit coupling is left out, which can move the gradients at and beside Sb. In our tests it moved some heavy elements' by next to nothing, and Bi's in Bi₂Se₃ by over half."], "caution": "The crystal's structure or ground state is in some doubt; see the notes after the results.", "values": {"sites": {"Sb": {"Vzz_1e21_V_per_m2": -8.34, "asymmetry": 0.0, "Vzz_axis": "along c", "isotope": "121Sb", "quadrupole_coupling_size_MHz": 109, "highest_NQR_line_MHz": 32.8}, "O": {"Vzz_1e21_V_per_m2": -0.35, "asymmetry": 0.0, "isotope": "17O", "quadrupole_coupling_size_MHz": 0.218, "highest_NQR_line_MHz": 0.065}, "Se": {"Vzz_1e21_V_per_m2": 1.6, "asymmetry": 0.0}}}, "structure": {"cell": {"a": 3.783, "c": 11.847}, "sites": [["Sb", "4e", 0, 0, 0.3529], ["O", "4d", 0, 0.5, 0.25], ["Se", "2a", 0, 0, 0]], "relaxed_in": "r²SCAN", "starting_structure": "a guess, made by putting other elements into another crystal's structure, and relaxing or resizing it with learned potentials"}, "ground_state": {"method": "r²SCAN", "program": "dft", "energy_above_hull_meV_per_atom": 160, "magnetic_order": "none"}, "notes_on_the_results": {"notes": ["By Löwdin's projections, Sb's p orbital along the axis of Vzz holds 0.69 electrons, and the two across it 0.61 each on average. These counts move charge from anions to cations, so they compare only between sites with like neighbours, and to about 0.03 electron. In our tests an imbalance of under 0.2 electron followed the gradient poorly.", "The remaining notes are on the crystal's structure and ground state.", "In r²SCAN, a gap as narrow as this crystal's is often half the real one, or less."]}, "run_times": {"this_property": ["r²SCAN single point with electric field gradients (5 atoms, 512 k-points): 8 s on 4 vCPUs (AMD EPYC).", "r²SCAN single point (5 atoms, 512 k-points): 9 s on 4 vCPUs (AMD EPYC).", "Together these used 68 vCPU-seconds."]}}